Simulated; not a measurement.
{"formula": "MnHfCl6", "space_group": "R-3", "property": "effective masses", "method": {"name": "r²SCAN+U+rVV10 without spin–orbit coupling or phonons, as the bare bands' conductivity masses, averaged over each edge's carriers at 300 K", "program": "The DFT code and BoltzTraP2 26.3.1"}, "notes": ["A carrier's mass is the harmonic mean over directions.", "The distance to the next band is the least at one k-point, among the states within 0.1 eV of the edge.", "The moments are held in their order, which a real crystal may have lost at 300 K. Another order, even of nearly the same energy, can halve or double a heavy mass.", "These masses can depend strongly on the U, and with the same U two codes differed by a quarter in one of our tests. Real carriers in such a crystal may hop as small polarons, which are left out.", "The remaining notes are on the crystal's structure and ground state.", "In our tests on five chlorides and bromides, the gap in r²SCAN with a U was up to 1.5 eV too narrow.", "r²SCAN+U+rVV10 can choose the wrong magnetic order, or give one to a crystal that really has none."], "caution": "Some of these results are doubtful; see the notes after them.", "structure": {"cell": {"a": 6.195, "c": 17.097}, "sites": [["Mn", "3a", 0, 0, 0], ["Hf", "3b", 0, 0, 0.5], ["Cl", "18f", 0.0083, 0.3429, 0.2489]], "relaxed_in": "r²SCAN+U+rVV10 (U = 1.7 eV on Mn)", "starting_structure": "a calculated one from the Alexandria database"}, "values": {"electron_mass_mₑ": 2.8, "electron_masses_by_direction_mₑ": {"in the ab plane": 2.3, "along c": 4.9}, "electron_density_of_states_mass_mₑ": 7.9, "effective_density_of_conduction_states_at_300_K_per_cm3": 5.6e+20, "distance_to_the_next_conduction_band_of_its_spin_eV": 0.01, "hole_mass_mₑ": 5.2, "hole_masses_by_direction_mₑ": {"in the ab plane": 3.9, "along c": 15}, "hole_density_of_states_mass_mₑ": 8.3, "effective_density_of_valence_states_at_300_K_per_cm3": 6e+20, "distance_to_the_next_valence_band_of_its_spin_eV": 0.01}, "ground_state": {"method": "r²SCAN+U+rVV10", "program": "dft", "energy_above_hull_meV_per_atom": 28, "magnetic_order": "antiferromagnetic"}, "notes_on_the_results": {"notes": ["The magnetic cell is twice as large as the crystal's primitive cell. That folds the bands, so the next band can be the same one, brought from another wavevector.", "The remaining notes are on the crystal's structure and ground state.", "The crystal lies 28 meV per atom above another structure of this formula, one built by analogy with a form of FeHfCl₆, in space group P-31c."], "on_the_method": {"known_error": "We have no test on magnets or on bands as narrow as its holes', whose masses depend strongly on the functional and the U, and whose real carriers often hop as small polarons."}}, "run_times": {"this_property": ["r²SCAN+U+rVV10 single point with band energies, 6 runs (16 atoms, 108 k-points, spin-polarised): from 12 s (bands at 1 k-point) to 68 s (bands at 320 k-points) on 16 vCPUs (Intel Xeon), summing to 4.0 min.", "BoltzTraP2, band interpolation and Boltzmann transport (16 atoms, 18 bands, 445 irreducible k-points): 7 s on 4 vCPUs (AMD EPYC).", "Together these used 64 vCPU-minutes."]}}